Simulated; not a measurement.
{"formula": "NbVNi4", "space_group": "C2/m", "property": "electric field gradients and quadrupole couplings", "method": {"name": "r²SCAN", "program": "our DFT code", "known_error": "In our tests on 74 crystals, none a known magnet or with a U, 83 quadrupole couplings lay typically 10% from the measured ones, but small ones can be far off, and in four salts with nearly degenerate d orbitals Fe's Mössbauer splittings were mostly 1.6 to 3 times too large."}, "notes": ["The gradients are for atoms at rest. Vzz is the tensor's principal value of largest size. A coupling is the size of eQVzz/h, for the isotope's tabulated quadrupole moment Q (Stone, IAEA, INDC(NDS)-0833, 2021). A site's number counts its element's sites in the structure's order.", "The gradients are those of the magnetic state, whose order, uneven filling of the orbitals or slight distortion can give a site a gradient or an asymmetry that the structure's symmetry forbids. Where it makes a site's atoms differ, the largest is given. An NQR line leaves out the hyperfine field of that order, which would split it."], "caution": "Some of these results are doubtful; see the notes after them.", "values": {"sites": {"Nb": {"Vzz_1e21_V_per_m2": 5.92, "asymmetry": 0.42, "Vzz_axis": "along c (towards a neighbouring V)", "isotope": "93Nb", "quadrupole_coupling_size_MHz": 45.8, "highest_NQR_line_MHz": 7.52}, "V": {"Vzz_1e21_V_per_m2": -1.25, "asymmetry": 0.52, "isotope": "51V", "quadrupole_coupling_size_MHz": 1.57, "highest_NQR_line_MHz": 0.326}, "Ni1": {"Vzz_1e21_V_per_m2": 1.5, "asymmetry": 0.18, "isotope": "61Ni", "quadrupole_coupling_size_MHz": 5.87, "highest_NQR_line_MHz": 2.95}, "Ni2": {"Vzz_1e21_V_per_m2": 2.1, "asymmetry": 0.24, "isotope": "61Ni", "quadrupole_coupling_size_MHz": 8.22, "highest_NQR_line_MHz": 4.15}}}, "structure": {"cell": {"a": 8.153, "b": 3.528, "c": 5.292, "beta": 108.86}, "sites": [["Nb", "2a", 0, 0, 0], ["V", "2c", 0, 0, 0.5], ["Ni", "4i", 0.328, 0, 0.6566], ["Ni", "4i", 0.3329, 0, 0.1756]], "relaxed_in": "r²SCAN", "starting_structure": "a calculated one from the Alexandria database"}, "ground_state": {"method": "r²SCAN", "program": "our DFT code", "energy_above_hull_meV_per_atom": 45, "magnetic_order": "antiferromagnetic"}, "notes_on_the_results": {"notes": ["By Löwdin's projections, Nb's d orbitals hold 4.54 electrons, and dxy + dx²−y² − (dxz + dyz)/2 − dz² is −0.04, with z along the axis of Vzz. These counts move charge from anions to cations, so they compare only between sites with like neighbours, and to about 0.03 electron. A positive imbalance makes Vzz more positive, but uneven p orbitals, which aren't counted, often outweigh it.", "The gradient at Ni1 and Ni2 is less sure than the known error says. In our repeats of gradients over 0.3 × 10²¹ V/m² that passed our other checks, our DFT code's and VASP's sizes differed by over a quarter at 17 of 48 sites of Ni and 12 of 44 of Ir, against 4% of all others.", "At V, Ni1 and Ni2, a coarser mesh of k-points may change the gradient by up to a quarter, or by 0.04 × 10²¹ V/m² where it is small.", "The remaining notes are on the crystal's structure and ground state.", "Only some starts reach its moments, and DFT often gives such a metal moments that the real one lacks, so this one's may not be real."]}, "run_times": {"this_property": ["Our DFT code, r²SCAN single point with electric field gradients, 2 runs (12 atoms, spin-polarised): 1.8 min (735 k-points) and 2.0 min (1,458 k-points) on 16 vCPUs (AMD EPYC).", "Our DFT code, r²SCAN single point (12 atoms, 768 k-points, spin-polarised): 2.6 min on 16 vCPUs (AMD EPYC).", "Together these used 1.7 vCPU-hours."]}}